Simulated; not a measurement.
{"formula": "Mg5Pd4Zn", "space_group": "P4/mmm", "property": "orbital make-up of the electronic states", "method": {"name": "r²SCAN, with Löwdin's projections of the states", "program": "our DFT code", "known_error": "In our tests on 61 crystals, our DFT code and VASP agreed within 0.05 eV on a centre and 1 point on a share nine times in ten, but another choice of orbitals often changes a share by 10 to 60% of itself, and typically moves a centre by 0.1 eV, or by 0.3 for an early metal's d and 0.7 for a metal's p."}, "notes": ["Our DFT code projects the states on free atoms' orbitals, made orthogonal by Löwdin's method, and our own script averages over energy, so counts and shares are approximate.", "A shell's centre is the mean energy of the middle 80% of its filled states, over all its element's atoms, and its marks are the means around their 10% and 90% points. Its count includes its share of the bonds, so a formally empty shell has one too.", "In our tests against measurement (in arXiv:1505.05245 and arXiv:2007.11150), r²SCAN put the d states of Zn and Cd 1.6 to 3.2 eV too high.", "Energies are from the Fermi level, and states are counted down to −12 eV, or −17 for Zn 3d. A shell may have gaps between its marks, so its centre is a mean and needn't be a level. Weight in a distant band can pull a mark far out, and the centre too.", "Densities of states are of both spins, and are converged to about 5%, except beside narrow peaks and in dips. Those at the Fermi level are averaged over about 0.1 eV, so beside a steep edge they take in its tail."], "caution": "Some of these results are doubtful; see the notes after them.", "structure": {"cell": {"a": 3.17, "c": 15.914}, "sites": [["Mg", "1a", 0, 0, 0], ["Mg", "2g", 0, 0, 0.1968], ["Mg", "2g", 0, 0, 0.3926], ["Pd", "2h", 0.5, 0.5, 0.0978], ["Pd", "2h", 0.5, 0.5, 0.2955], ["Zn", "1d", 0.5, 0.5, 0.5]], "relaxed_in": "r²SCAN", "starting_structure": "a calculated one from the Alexandria database"}, "values": {"filled_shells": {"Pd 4d": {"electrons_per_atom": 9.7, "centre_eV": -3.24, "lower_mark_eV": -4.4, "upper_mark_eV": -2.2}, "Zn 3d": {"electrons_per_atom": 10.0, "centre_eV": -7.61, "lower_mark_eV": -7.8, "upper_mark_eV": -7.4}}, "states_at_the_fermi_level_per_eV_per_atom": 0.31, "mean_states_per_eV_per_atom_in_ranges_from_the_fermi_level": {"−1.5 to 0 eV": 0.29, "−0.3 to 0 eV": 0.34, "0 to 0.3 eV": 0.3, "0 to 1.5 eV": 0.29}, "shares_at_the_fermi_level_percent": {"Pd 4d": 21, "the rest": 79}, "states_at_the_fermi_level_per_eV_per_atom_of_its_element": {"Pd 4d": 0.16, "Zn 3d": 0.003}}, "ground_state": {"method": "r²SCAN", "program": "our DFT code", "energy_above_hull_meV_per_atom": 17, "magnetic_order": "none"}, "notes_on_the_results": {"notes": ["Within 1.5 eV of the Fermi level the density of states, per eV and atom and averaged over about 0.1 eV, is highest (0.35) at the lower end of that range. Within 1.5 eV of the Fermi level it is lowest (0.24) at −0.65 eV.", "The rest of the states lies in shells that aren't named, such as most elements' outer s, or in no orbital, as between the atoms. At the Fermi level it is so large that the named shells are a poor description. Most metals' empty p shells aren't projected on, so their neighbours' counts and shares take in part of that weight."]}, "run_times": {"this_property": ["Our DFT code, r²SCAN single point with density of states (10 atoms, 363 k-points, 2,205-point k-mesh for the density of states): 19 s on 16 vCPUs (AMD EPYC)."]}}